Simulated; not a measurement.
{"material": "amorphous SiO₂/largely crystalline HfO₂ with an oxide layer of Mg", "family": "dipole layers between amorphous silica and largely crystalline hafnia", "design": {"dopant": "Mg", "codopant": null, "share": 50}, "added_cations_1e14_per_cm2": {"Mg": 7.26}, "method": "Learned potentials made this structure. NEP89 quenched the two films, and PET-MAD relaxed them, and then, with every mass set to 25 u, melted the middle of the stack at 5000 K, held it at 3200 K for 4.5 ps, cooled it to 1400 K in 9 ps and then to 100 K, and relaxed it. r²SCAN at 500 eV (PAW, Γ point, dipole correction) then relaxed it for up to 12 steps, towards 0.12 eV/Å. Atoms tagged 0 stayed where the potentials put them, and those tagged 2 moved as one body. A threshold shift is the vacuum step of a blank, which is the same stack with a layer of HfO₂, less this stack's.", "check_against_measurements": "This method missed its check: for six elements, differences between mean shifts were 0.32 V off, where 0.25 was allowed and predicting no change gives 0.44. That supports a large change's direction, and not its size. The other quantities are unchecked.", "limits": "There is no silicon channel, gate metal or fixed charge, and the layer was put at the interface by hand. The potentials have no explicit long-range electrostatics. PET-MAD's energies favour large dipoles more than r²SCAN's do, so it probably exaggerates differences between layers. The slab's free faces can set its gap.", "note": "This is one small glass. Its step scatters by about 0.8 V from glass to glass, so only the mean of many is a prediction. A state's shares are as the DFT code divides it among the atoms, and another division would give other shares.", "caution": "Some of these results are doubtful; see the notes after them.", "zero_of_the_shifts": "The blank only adds HfO₂ to HfO₂, which should shift nothing, yet its vacuum step lies 0.26 ± 0.05 V from that of the stack with no layer, for an unknown cause. So the zero of these shifts is unsure by about that much, and those from the blank were mostly more negative than the measured ones.", "threshold_shift_of_all_cells_V": {"mean": -0.404, "standard_error": 0.085, "cells": 128, "mean_from_the_stack_with_no_layer": -0.139}, "r2SCAN": {"vacuum_step_hafnia_less_silica_eV": -2.149, "slab_gap_eV": 3.732, "highest_filled_state_shares": {"Si": 0.03, "O": 0.96, "Hf": 0.0, "Mg": 0.01}, "lowest_empty_state_shares": {"Si": 0.0, "O": 0.41, "Hf": 0.58, "Mg": 0.01}, "threshold_shift_V": 0.776, "largest_force_left_eV_per_angstrom": 0.081, "dopants": {"Mg": {"effective_coordination_number": 4.18, "oxygen_bond_angstrom": 2.015, "share_of_its_oxygens_on_Si": 0.41, "share_of_its_oxygens_on_Hf": 0.76}}, "Si_O_Si_bridges": 43, "oxygens_on_one_Si": 10, "O_O_bonds": 0}, "structure_from_the_learned_potentials": {"cell_angstrom": [10.5, 10.5, 28.0], "elements": "Si Si Si O Si O Si O O O O Si Si Si Si O O Si O Si Si O O Si O Si O O Si O O Si O Si O Si Si O Si Si Si O O O O O O O O Si O O O O Si O O O O O O O O O O O O O O O O O O Hf Hf O O O O O O O O O Hf O O O O O O O O Hf O O O Hf O Hf O O Hf O Hf Hf Hf O O O Hf O O Hf Hf O O Hf O O Hf Hf O O O Hf Hf O O Hf Hf O Hf O O O O Hf Hf O O Hf O O O O Mg O Mg Mg O O Mg O Mg O Mg Mg O Mg", "tags": "1011110001110111010111011010011010000100011100000101010010010000010101112111121121112221222121112212112211222222221122221121211112112121121212211111111111111111", "positions_angstrom": [[2.771, 6.595, 11.522], [4.583, 10.281, 6.132], [5.355, 5.214, 12.053], [1.03, 0.72, 11.27], [7.784, 9.522, 12.413], [8.209, 3.775, 10.128], [7.96, 3.932, 8.518], [3.571, 0.845, 5.375], [2.392, 4.998, 7.637], [0.197, 4.099, 14.045], [5.865, 6.95, 9.663], [7.09, 7.091, 10.714], [2.43, 1.911, 5.891], [2.636, 0.966, 11.202], [4.775, 2.771, 10.562], [3.089, 0.438, 9.765], [4.439, 0.126, 7.735], [0.318, 5.339, 12.998], [9.932, 1.533, 7.391], [8.82, 3.706, 11.618], [9.935, 0.902, 11.094], [4.197, 6.32, 12.21], [4.771, 2.489, 8.913], [2.432, 9.275, 13.187], [5.058, 4.356, 10.715], [3.667, 1.329, 8.537], [2.908, 6.531, 9.907], [2.744, 3.464, 5.463], [8.448, 7.494, 6.689], [8.38, 8.533, 13.572], [3.102, 0.121, 12.536], [3.612, 7.319, 6.42], [1.712, 5.55, 12.181], [7.721, 10.218, 5.951], [0.664, 5.128, 5.771], [2.115, 6.365, 8.468], [6.062, 6.389, 8.158], [9.88, 2.4, 11.74], [2.249, 4.91, 6.012], [8.604, 1.15, 8.244], [9.87, 1.815, 5.787], [3.211, 2.484, 11.223], [10.373, 8.187, 10.604], [8.442, 6.609, 9.986], [9.361, 3.34, 5.45], [0.924, 1.578, 5.322], [7.606, 2.42, 8.06], [9.434, 7.773, 7.967], [8.337, 8.736, 5.649], [9.88, 7.242, 9.437], [4.711, 6.505, 7.298], [5.755, 1.811, 11.322], [7.852, 10.403, 7.564], [9.237, 10.237, 11.978], [9.651, 4.77, 6.193], [9.295, 4.494, 7.766], [0.581, 6.227, 8.999], [6.132, 10.405, 5.606], [3.072, 6.178, 5.363], [7.893, 3.393, 12.875], [4.128, 8.732, 5.833], [7.008, 7.414, 7.383], [8.808, 6.131, 5.859], [6.715, 4.896, 8.148], [2.352, 7.602, 7.429], [9.662, 8.752, 15.676], [8.712, 0.802, 5.208], [2.409, 8.095, 12.094], [2.51, 1.845, 7.519], [9.158, 0.856, 9.714], [7.129, 8.65, 11.235], [9.714, 5.031, 11.84], [8.641, 1.715, 22.719], [3.534, 6.129, 17.099], [8.69, 10.364, 18.703], [9.876, 8.733, 19.115], [7.545, 5.161, 15.156], [8.611, 3.466, 20.765], [9.376, 1.604, 14.684], [9.664, 1.692, 19.114], [0.956, 8.701, 22.792], [7.446, 2.834, 17.479], [7.609, 5.368, 18.661], [2.297, 4.571, 17.62], [4.765, 5.203, 21.249], [8.644, 8.707, 22.728], [8.608, 10.454, 20.773], [1.805, 6.999, 16.631], [5.885, 3.457, 20.952], [3.395, 1.708, 22.731], [8.614, 6.965, 20.763], [4.527, 1.618, 19.113], [0.641, 6.96, 20.963], [3.537, 3.396, 18.603], [1.621, 1.626, 15.274], [10.099, 3.46, 16.991], [3.396, 8.698, 22.719], [7.355, 6.956, 22.345], [10.137, 5.229, 19.105], [10.021, 5.211, 21.25], [6.788, 0.299, 18.412], [5.211, 7.256, 17.19], [7.349, 3.461, 22.345], [3.362, 6.937, 20.771], [8.995, 6.907, 18.55], [3.199, 0.103, 18.645], [10.021, 8.706, 21.262], [3.355, 10.46, 20.774], [3.356, 3.448, 20.765], [3.394, 5.194, 22.725], [10.021, 1.709, 21.257], [0.954, 1.709, 22.787], [0.951, 5.209, 22.783], [7.352, 10.458, 22.353], [5.84, 9.12, 17.486], [5.348, 4.176, 13.29], [0.633, 3.459, 20.966], [2.106, 10.455, 22.362], [6.205, 8.704, 22.777], [0.634, 10.456, 20.979], [8.767, 3.657, 18.626], [5.769, 4.321, 15.214], [6.2, 5.208, 22.774], [7.389, 8.21, 18.377], [8.641, 5.215, 22.716], [0.493, 1.678, 16.924], [6.025, 1.644, 16.947], [9.446, 0.38, 16.926], [6.808, 10.183, 15.99], [2.104, 6.951, 22.356], [1.106, 8.613, 15.739], [1.776, 9.989, 17.063], [4.764, 1.708, 21.255], [9.578, 6.438, 16.764], [6.202, 1.714, 22.778], [2.052, 1.836, 18.288], [3.054, 9.087, 14.686], [4.772, 8.702, 21.252], [8.525, 10.317, 15.017], [5.88, 10.458, 20.968], [6.256, 2.316, 15.041], [2.105, 3.455, 22.354], [5.887, 6.953, 20.954], [4.526, 5.211, 18.975], [4.489, 9.032, 19.046], [0.882, 9.434, 13.7], [10.259, 8.312, 12.498], [4.738, 3.235, 16.957], [8.812, 6.868, 14.976], [6.065, 6.467, 18.81], [6.748, 6.069, 11.941], [4.163, 5.463, 15.455], [0.49, 2.185, 13.743], [7.117, 0.175, 13.293], [3.055, 0.363, 15.548], [4.389, 0.178, 16.937], [6.467, 2.046, 13.051], [0.547, 5.228, 17.15], [10.438, 6.723, 13.759], [8.752, 3.561, 14.732]]}, "structure_after_r2SCAN": {"cell_angstrom": [10.5, 10.5, 28.0], "elements": "Si Si Si O Si O Si O O O O Si Si Si Si O O Si O Si Si O O Si O Si O O Si O O Si O Si O Si Si O Si Si Si O O O O O O O O Si O O O O Si O O O O O O O O O O O O O O O O O O Hf Hf O O O O O O O O O Hf O O O O O O O O Hf O O O Hf O Hf O O Hf O Hf Hf Hf O O O Hf O O Hf Hf O O Hf O O Hf Hf O O O Hf Hf O O Hf Hf O Hf O O O O Hf Hf O O Hf O O O O Mg O Mg Mg O O Mg O Mg O Mg Mg O Mg", "tags": "1011110001110111010111011010011010000100011100000101010010010000010101112111121121112221222121112212112211222222221122221121211112112121121212211111111111111111", "positions_angstrom": [[2.86, 6.732, 11.482], [4.583, 10.281, 6.132], [5.409, 5.302, 11.988], [1.061, 0.774, 11.245], [7.789, 9.644, 12.409], [8.215, 3.827, 10.118], [7.96, 3.932, 8.518], [3.571, 0.845, 5.375], [2.392, 4.998, 7.637], [0.275, 4.287, 13.986], [5.903, 7.002, 9.652], [7.122, 7.188, 10.703], [2.43, 1.911, 5.891], [2.658, 1.062, 11.185], [4.778, 2.846, 10.536], [3.121, 0.458, 9.787], [4.439, 0.126, 7.735], [0.378, 5.498, 12.912], [9.932, 1.533, 7.391], [8.911, 3.81, 11.562], [9.969, 0.973, 11.073], [4.286, 6.437, 12.153], [4.771, 2.489, 8.913], [2.532, 9.402, 13.155], [5.082, 4.434, 10.663], [3.667, 1.329, 8.537], [2.947, 6.588, 9.874], [2.744, 3.464, 5.463], [8.448, 7.494, 6.689], [8.383, 8.683, 13.584], [3.151, 0.294, 12.551], [3.612, 7.319, 6.42], [1.811, 5.718, 12.185], [7.721, 10.218, 5.951], [0.664, 5.128, 5.771], [2.115, 6.365, 8.468], [6.062, 6.389, 8.158], [9.94, 2.482, 11.683], [2.249, 4.91, 6.012], [8.604, 1.15, 8.244], [9.87, 1.815, 5.787], [3.198, 2.59, 11.165], [10.449, 8.301, 10.544], [8.492, 6.712, 10.03], [9.361, 3.34, 5.45], [0.924, 1.578, 5.322], [7.606, 2.42, 8.06], [9.434, 7.773, 7.967], [8.337, 8.736, 5.649], [9.921, 7.301, 9.435], [4.711, 6.505, 7.298], [5.744, 1.916, 11.346], [7.852, 10.403, 7.564], [9.282, 10.322, 11.997], [9.651, 4.77, 6.193], [9.295, 4.494, 7.766], [0.593, 6.244, 9.021], [6.132, 10.405, 5.606], [3.072, 6.178, 5.363], [7.993, 3.568, 12.834], [4.128, 8.732, 5.833], [7.008, 7.414, 7.383], [8.808, 6.131, 5.859], [6.715, 4.896, 8.148], [2.352, 7.602, 7.429], [9.769, 9.03, 15.625], [8.712, 0.802, 5.208], [2.556, 8.256, 12.032], [2.51, 1.845, 7.519], [9.144, 0.875, 9.724], [7.142, 8.75, 11.239], [9.863, 5.1, 11.702], [8.779, 2.043, 22.618], [3.678, 6.42, 16.986], [8.823, 10.669, 18.606], [10.025, 9.052, 19.015], [7.652, 5.379, 15.101], [8.749, 3.794, 20.663], [9.496, 1.811, 14.573], [9.828, 1.995, 19.02], [1.095, 9.029, 22.691], [7.564, 3.114, 17.486], [7.779, 5.678, 18.585], [2.449, 4.847, 17.488], [4.904, 5.531, 21.147], [8.783, 9.035, 22.627], [8.746, 10.782, 20.671], [1.934, 7.272, 16.55], [6.024, 3.784, 20.851], [3.534, 2.035, 22.629], [8.752, 7.293, 20.662], [4.676, 1.937, 19.009], [0.779, 7.287, 20.862], [3.677, 3.708, 18.502], [1.74, 1.861, 15.184], [10.234, 3.732, 16.881], [3.535, 9.026, 22.618], [7.493, 7.284, 22.244], [10.308, 5.551, 19.005], [10.159, 5.539, 21.149], [6.916, 0.568, 18.346], [5.341, 7.551, 17.108], [7.488, 3.789, 22.244], [3.5, 7.264, 20.669], [9.158, 7.216, 18.438], [3.331, 0.415, 18.548], [10.159, 9.034, 21.16], [3.494, 10.788, 20.673], [3.495, 3.775, 20.664], [3.533, 5.522, 22.624], [10.16, 2.037, 21.156], [1.093, 2.037, 22.686], [1.09, 5.537, 22.681], [7.491, 10.786, 22.252], [5.97, 9.406, 17.411], [5.41, 4.28, 13.239], [0.772, 3.786, 20.865], [2.244, 10.782, 22.261], [6.344, 9.032, 22.675], [0.773, 10.784, 20.878], [8.934, 3.966, 18.527], [5.878, 4.554, 15.14], [6.338, 5.535, 22.673], [7.533, 8.489, 18.278], [8.78, 5.543, 22.614], [0.639, 1.946, 16.849], [6.16, 1.923, 16.907], [9.56, 0.689, 16.836], [6.934, 10.454, 15.934], [2.243, 7.278, 22.254], [1.206, 8.891, 15.718], [1.89, 10.297, 17.007], [4.903, 2.036, 21.153], [9.717, 6.706, 16.653], [6.341, 2.042, 22.676], [2.199, 2.15, 18.206], [3.153, 9.273, 14.663], [4.911, 9.03, 21.151], [8.625, 10.559, 14.932], [6.019, 10.785, 20.867], [6.449, 2.558, 15.016], [2.243, 3.782, 22.252], [6.025, 7.281, 20.853], [4.668, 5.52, 18.883], [4.622, 9.349, 18.966], [0.976, 9.534, 13.649], [10.304, 8.478, 12.434], [4.881, 3.536, 16.86], [8.88, 7.088, 14.888], [6.226, 6.763, 18.709], [6.806, 6.146, 11.916], [4.317, 5.764, 15.35], [0.601, 2.396, 13.651], [7.156, 0.351, 13.241], [3.201, 0.615, 15.414], [4.509, 0.474, 16.845], [6.549, 2.246, 13.017], [0.7, 5.504, 16.998], [10.424, 6.876, 13.622], [8.849, 3.756, 14.677]]}, "notes_on_the_results": {"known_limit": "The melt's height was fixed by an assumed volume for each oxide, mostly near its crystal's, so the added thickness largely repeats that input, and says little about which volumes suit a glass. Also, the blank's own HfO₂ opens about two Si–O–Si bridges a cell, and leaves about four more oxygens on one Si, so a gain in bridges against the blank needn't mean that a layer makes any. "}, "run_times": ["melt and quench of 2 cells with the learned potential PET-MAD, 64 runs (160 atoms): 1,959 to 4,689 s each on 4 vCPUs (AMD EPYC, Intel Xeon).", "r²SCAN relaxation, 128 runs (160 atoms): 95 to 532 s each on 16 vCPUs (AMD EPYC, Intel Xeon).", "HSE06 single point, 4 runs (160 atoms): 400 to 609 s each on 16 vCPUs (AMD EPYC, Intel Xeon)."]}